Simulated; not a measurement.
{"formula": "NaLiY2Cl8", "space_group": "Cmmm", "property": "refractive index and optical absorption", "method": {"name": "r²SCAN+rVV10 by independent particles, moved to HSE06's gap, without excitons, local fields, phonons or spin–orbit coupling", "program": "dft", "known_error": "In our tests on 54 crystals with direct gaps over 1.2 eV, it missed the refractive index measured below the gap by 3% on average, while Abbe numbers were about a quarter too high, and absorption near the edge was often only half the measured."}, "notes": ["The onsets rest on HSE06's gap, which is too narrow in such halides, and leave out excitons, which lower a real edge and so take back part of that error. In our tests on five, that gap lay from 1.5 eV under the measured edge of absorption to 0.3 above it.", "The remaining notes are on the crystal's structure and ground state.", "The gap of a halide in r²SCAN+rVV10 is typically 25 to 35% too narrow, by our tests."], "values": {"refractive_index_at_long_wavelengths": 1.71, "electronic_permittivity": 2.94, "refractive_index_at_589_nm": 1.74, "refractive_index_at_589_nm_by_polarisation": {"along a": 1.77, "along b": 1.71, "along c": 1.75}, "birefringence_at_long_wavelengths": 0.057, "birefringence_at_589_nm": 0.063, "abbe_number": 40, "onset_of_direct_absorption_at_1_per_μm_eV": 6.16, "onset_above_band_gap_eV": 0.89, "onset_of_direct_absorption_at_10_per_μm_eV": 6.48, "direct_absorption_at_589_nm_per_μm": 0, "efficiency_of_an_ideal_solar_cell_0.5_μm_thick_by_direct_absorption_percent": 0.0}, "structure": {"cell": {"a": 8.591, "b": 9.021, "c": 8.028}, "sites": [["Na", "2a", 0, 0, 0], ["Li", "2d", 0, 0, 0.5], ["Y", "4l", 0, 0.5, 0.254], ["Cl", "4i", 0, 0.3079, 0], ["Cl", "4j", 0, 0.3012, 0.5], ["Cl", "8o", 0.199, 0, 0.265]], "relaxed_in": "r²SCAN+rVV10", "starting_structure": "a calculated one from the Alexandria database"}, "ground_state": {"method": "r²SCAN+rVV10", "program": "dft", "energy_above_hull_meV_per_atom": 30, "magnetic_order": "none"}, "notes_on_the_results": {"notes": ["Every transition is moved up by 0.93 eV, which makes the least direct gap 5.27 eV, as in HSE06. That is also its band gap.", "The transition across r²SCAN+rVV10's least direct gap, at Γ, is forbidden or nearly so: its Kane energy 2|p|²/m is under 0.01 eV. The first transition at that point whose mean Kane energy is 1 eV or more lies 1.62 eV higher.", "Direct absorption that is under 1 per μm, but can still matter in a thick piece, begins at the least direct gap of 5.27 eV.", "Some polarisation reaches 1 per μm at 6.08 eV, and at 6.48 eV all of them do, a spread of 0.40 eV. By axis, it is first reached at 6.42 eV along a, 6.08 eV along b and 6.48 eV along c.", "Up to 12 eV, the mean ε₂, smoothed by 0.1 eV, has peaks of 4.6 at 7.0 eV and 5.0 at 9.6 eV."]}, "run_times": {"this_property": ["HSE06 single point with band energies (12 atoms, 3×3×3 k-mesh, bands at 5 k-points): 20 s on 16 vCPUs (Intel Xeon).", "r²SCAN+rVV10 single point with independent-particle optics (12 atoms, 60 k-points, 30-point k-mesh for the optics, 112 bands, k·p interpolation between the k-points): 1.9 min on 4 vCPUs (Intel Xeon).", "r²SCAN+rVV10 single point with independent-particle optics (12 atoms, 60 k-points, 1 k-point for the optics, 39 empty bands): 35 s on 4 vCPUs (Intel Xeon).", "Together these used 15 vCPU-minutes."]}}